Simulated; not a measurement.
{"formula": "Sn3AsTeSe", "space_group": "P2_1/m", "property": "Mössbauer parameters", "of": {"nucleus": "119Sn"}, "method": {"name": "r²SCAN+rVV10", "program": "dft", "known_error": "In our tests its isomer shifts missed 27 measured ones by 0.12 mm/s on average, and its splittings were typically a quarter off, and too large for tin(II)."}, "notes": ["The parameters are for atoms at rest. Velocities are for the γ ray of 23.87 keV. The splitting has the sign of eQVzz, for the excited level's tabulated quadrupole moment Q of −132 mb (Stone, IAEA, INDC(NDS)-0833, 2021). A site's number counts its element's sites in the structure's order.", "The isomer shift is against CaSnO₃ or SnO₂, from the density at the nucleus by a straight line that is fitted to the measured shifts of 27 sites. How well it ranks similar crystals hasn't been tested.", "Spin–orbit coupling is left out, which can move the gradients at and beside Sn and Te. In our tests it moved some heavy elements' by next to nothing, and Bi's in Bi₂Se₃ by over half."], "values": {"sites": {"Sn1": {"isomer_shift_mm_per_s": 3.08, "quadrupole_splitting_mm_per_s": -0.21, "Vzz_1e21_V_per_m2": 2.48, "asymmetry": 0.25, "Vzz_axis": "along c"}, "Sn2": {"isomer_shift_mm_per_s": 3.39, "quadrupole_splitting_mm_per_s": 0.39, "Vzz_1e21_V_per_m2": -4.25, "asymmetry": 0.77, "Vzz_axis": "at 50° to its shortest bond (to Se)"}, "Sn3": {"isomer_shift_mm_per_s": 3.18, "quadrupole_splitting_mm_per_s": -0.16, "Vzz_1e21_V_per_m2": 1.92, "asymmetry": 0.44, "Vzz_axis": "at 20° to its shortest bond (to As)"}}, "mean_isomer_shift_mm_per_s": 3.22}, "structure": {"cell": {"a": 7.269, "b": 4.118, "c": 11.346, "beta": 101.87}, "sites": [["Sn", "2e", 0.0364, 0.25, 0.1427], ["Sn", "2e", 0.2546, 0.25, 0.5059], ["Sn", "2e", 0.5447, 0.25, 0.1501], ["As", "2e", 0.2314, 0.25, 0.9468], ["Te", "2e", 0.6533, 0.25, 0.7108], ["Se", "2e", 0.8735, 0.25, 0.3645]], "relaxed_in": "r²SCAN+rVV10", "starting_structure": "a calculated one from the Alexandria database"}, "ground_state": {"method": "r²SCAN+rVV10", "program": "dft", "energy_above_hull_meV_per_atom": 77, "magnetic_order": "none"}, "notes_on_the_results": {"notes": ["At Sn1, a coarser mesh of k-points changes the quadrupole splitting by 0.01 mm/s.", "At Sn3, a coarser mesh of k-points changes the quadrupole splitting by 0.02 mm/s.", "By Löwdin's projections, Sn1's valence shell holds 1.73 s and 1.99 p electrons, of which the p orbital along the axis of Vzz holds 0.65 electrons, and the two across it 0.67 each on average; Sn2's valence shell holds 1.84 s and 1.88 p electrons, of which the p orbital along the axis of Vzz holds 0.66 electrons, and the two across it 0.61 each on average; Sn3's valence shell holds 1.76 s and 1.96 p electrons, of which the p orbital along the axis of Vzz holds 0.64 electrons, and the two across it 0.66 each on average. These counts move charge from anions to cations, so they compare only between sites with like neighbours, and to about 0.03 electron. In our tests an imbalance of under 0.2 electron followed the gradient poorly. In a few test crystals an s electron was worth about +3.6 mm/s of shift, and a p electron −0.4."]}, "run_times": {"this_property": ["r²SCAN+rVV10 single point with electric field gradients, 2 runs (12 atoms): 16 s (294 k-points) and 41 s (594 k-points) on 16 vCPUs.", "r²SCAN+rVV10 single point (12 atoms, 294 k-points): 20 s on 16 vCPUs (AMD EPYC).", "Together these used 21 vCPU-minutes."]}}